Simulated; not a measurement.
{"material": "amorphous Ge₆Se₉₄", "family": "selector and phase-change alloys", "design": {"base": "Se", "second": "Ge", "second_percent": 6, "third": null, "third_percent": 0, "fourth": null, "fourth_percent": 0}, "nominal_atomic_percent": {"Ge": 6.0, "Se": 94.0}, "method": "One cell of this glass, which learned potentials quenched from the melt and DFT then relaxed. One cell's values scatter about the glass's. The melts were cooled under a load, which was chosen to bring six trial glasses near their measured densities. So fast a quench leaves more disorder than a real glass has, and the composition may really crystallise or unmix. VASP then calculated the cells in r²SCAN+rVV10 at one k-point, without spin. A learned potential proposes how the ions follow a strain or a field, and directions in which it slides are pinned. That can leave one cell's modulus a fifth too high. The moduli are Voigt's averages, an upper bound. Neighbours are counted within 0.4 Å of the sum of their covalent radii but not across four-membered rings, and their means are over the atoms. The mean bond length averages each kind of bond's median. The formation energy is from the elements' crystals and molecules, with no correction. The electrons' responses are plain r²SCAN's. The spectrum is of independent electrons on a finer mesh, with the empty bands raised by HSE06's shift. Tauc's line is fitted where α is 100,000 to 400,000 per cm. The index is at 1550 nm, from that spectrum alone. The index leaves out the defects' absorption, below the Tauc gap or under 0.25 eV in r²SCAN. A nearly gapless cell's index can be a fifth from the others'.", "check_against_measurements": {"summary": "Against measurements on chalcogenide films and glasses, this method's mean error, and its root-mean-square error in a change, were: density 3% low and 4% (32 cases, and 1 with no value); Young's modulus 14% low and 20% (32 cases); index 7% high and 11% (18 cases); dielectric constant κ 4% high and 24% (8 cases, and 2 with no value); Tauc gap 22% low and 29% (27 cases). Over amorphous materials of all sorts, they were 1% high and 2% for 50 bond lengths, and 1% high and 13% for 53 coordination numbers. Between like materials the Tauc gap did no better than predicting no change. There were too few cases to judge dielectric constant κ. No formation energy or thermal conductivity was compared.", "properties": {"density": {"bar": "met", "least_change_taken_as_resolved": "10%"}, "Young's modulus": {"bar": "missed, with an error in a change of 20%, against a bar of 13% and 44% for predicting no change", "least_change_taken_as_resolved": "22%"}, "refractive index": {"bar": "missed, with an error in a change of 11%, against a bar of 3.5% and 22% for predicting no change", "least_change_taken_as_resolved": "13%"}, "mean bond length": {"bar": "missed, with an error in a change of 2.7% among films, against a bar of 2% and 22% for predicting no change", "least_change_taken_as_resolved": "4%"}, "mean coordination number": {"bar": "missed, with an error in a change of 13% (15% among films), against a bar of 10% and 69% for predicting no change", "least_change_taken_as_resolved": "17%"}}, "failed": {"Tauc gap, between like materials": "an error in a change of 29%, against a bar of 9% and 24% for predicting no change"}}, "atoms_in_the_cell": {"Ge": 6, "Se": 94}, "density_g_per_cm3": 4.12, "youngs_modulus_gpa": 10.421, "mean_coordination": 2.12, "mean_bond_length_angstrom": 2.366, "formation_energy_ev_per_atom": 0.046, "bulk_modulus_gpa": 9.572, "shear_modulus_gpa": 3.952, "failures": [], "structure_from_the_learned_potential": {"cubic_cell_side_angstrom": 14.628, "positions_angstrom": {"Ge": [[5.388, 7.403, 12.314], [12.561, 9.885, 8.648], [8.783, 0.764, 10.634], [3.223, 3.048, 3.186], [5.784, 8.519, 5.425], [8.14, 0.184, 13.969]], "Se": [[12.03, 7.767, 1.221], [4.442, 3.825, 5.065], [6.906, 13.628, 1.011], [0.57, 11.119, 13.375], [9.933, 10.813, 6.394], [13.614, 11.963, 1.777], [6.286, 13.198, 9.477], [11.645, 0.331, 13.035], [7.621, 3.738, 6.112], [7.007, 0.866, 9.046], [9.419, 13.684, 4.81], [11.907, 13.014, 2.966], [3.718, 11.315, 0.232], [9.605, 7.941, 4.355], [3.075, 9.131, 14.322], [10.385, 10.02, 13.885], [9.049, 2.748, 11.879], [0.868, 7.448, 1.938], [8.293, 7.181, 2.552], [14.575, 7.933, 12.774], [11.662, 12.07, 13.611], [1.69, 12.554, 11.775], [6.252, 9.368, 11.216], [6.982, 10.027, 3.949], [4.344, 10.284, 10.182], [3.93, 12.113, 11.716], [7.183, 2.292, 13.378], [10.653, 1.564, 7.713], [12.951, 1.652, 7.152], [7.304, 7.519, 6.966], [9.182, 10.536, 1.158], [10.413, 5.436, 8.112], [8.29, 13.504, 11.986], [0.021, 10.907, 9.089], [4.519, 1.222, 2.226], [12.144, 9.994, 6.305], [1.466, 14.103, 8.911], [7.124, 11.399, 0.339], [5.864, 6.82, 8.669], [12.079, 2.199, 2.78], [3.455, 6.775, 11.053], [3.54, 4.899, 1.738], [4.707, 7.027, 3.916], [4.657, 2.037, 0.052], [4.969, 7.771, 14.625], [7.592, 12.958, 6.105], [2.308, 1.146, 6.072], [14.14, 13.079, 8.155], [2.866, 12.343, 8.012], [7.086, 5.749, 12.348], [1.226, 2.123, 4.13], [3.419, 0.488, 13.269], [10.361, 12.482, 8.07], [0.688, 7.975, 6.238], [11.66, 6.133, 14.221], [3.801, 11.277, 2.606], [1.902, 4.792, 7.555], [14.105, 2.319, 9.075], [8.621, 0.962, 3.747], [9.81, 7.514, 9.073], [10.522, 7.17, 11.341], [0.48, 1.517, 0.743], [12.763, 0.321, 4.007], [8.629, 7.543, 12.658], [2.101, 12.624, 3.461], [10.822, 5.867, 4.507], [4.609, 1.576, 5.752], [13.803, 5.748, 13.278], [0.016, 4.594, 8.96], [4.898, 13.288, 7.543], [13.0, 7.684, 9.428], [2.334, 9.216, 5.15], [0.157, 2.097, 13.085], [0.469, 7.895, 10.491], [12.042, 5.95, 6.484], [13.425, 6.79, 2.867], [10.3, 0.444, 0.305], [6.147, 12.142, 4.444], [4.163, 1.49, 11.286], [2.541, 3.073, 10.673], [10.758, 10.957, 9.813], [12.524, 2.537, 12.871], [6.664, 5.751, 3.398], [7.801, 3.674, 8.559], [1.007, 5.719, 5.616], [1.533, 5.54, 0.712], [13.218, 11.346, 12.067], [5.595, 4.468, 8.519], [10.941, 0.302, 9.721], [9.4, 2.914, 4.882], [14.046, 3.233, 1.898], [4.066, 9.559, 6.714], [2.655, 4.88, 12.207], [0.289, 11.148, 3.561]]}}, "structure_relaxed_by_dft": {"cubic_cell_side_angstrom": 14.686, "positions_angstrom": {"Ge": [[5.482, 7.442, 12.306], [12.703, 9.952, 8.704], [8.711, 0.618, 10.615], [3.188, 3.157, 3.166], [5.873, 8.349, 5.429], [8.024, 0.061, 13.956]], "Se": [[12.251, 7.81, 1.366], [4.171, 3.847, 5.232], [6.754, 13.566, 0.907], [0.617, 11.244, 13.459], [10.242, 10.844, 6.272], [13.974, 12.489, 2.052], [6.283, 12.997, 9.336], [11.522, 0.313, 13.121], [7.566, 3.537, 6.094], [7.005, 0.648, 8.955], [9.439, 13.641, 4.697], [12.16, 13.537, 3.054], [3.753, 11.295, 0.202], [9.605, 7.791, 4.286], [3.097, 9.121, 14.354], [10.639, 10.152, 14.194], [8.9, 2.66, 11.802], [1.002, 7.515, 2.27], [8.354, 6.957, 2.49], [0.019, 8.02, 12.777], [11.835, 12.224, 13.883], [1.741, 12.716, 11.884], [6.168, 9.414, 11.089], [7.049, 9.844, 3.91], [4.164, 10.248, 10.191], [3.944, 12.136, 11.71], [7.12, 2.203, 13.392], [10.673, 1.517, 7.735], [13.006, 1.628, 7.258], [7.458, 7.211, 6.81], [9.27, 10.651, 1.303], [10.314, 5.556, 8.337], [8.255, 13.422, 11.988], [0.07, 10.978, 9.288], [4.56, 1.278, 2.45], [12.449, 9.992, 6.326], [1.527, 14.169, 8.846], [7.221, 11.336, 0.332], [6.184, 6.641, 8.702], [12.047, 2.54, 2.248], [3.588, 6.615, 11.096], [3.631, 4.884, 1.569], [4.747, 6.923, 3.864], [4.72, 1.891, 0.195], [5.057, 7.81, 14.611], [7.711, 12.808, 6.066], [1.718, 1.188, 5.787], [14.171, 13.164, 8.341], [2.821, 12.419, 7.793], [7.341, 5.96, 12.467], [1.02, 2.318, 3.733], [3.416, 0.31, 13.498], [10.552, 12.533, 7.928], [0.803, 8.082, 6.549], [11.828, 6.278, 14.329], [3.864, 11.162, 2.589], [1.776, 4.799, 7.859], [14.098, 2.277, 9.219], [8.482, 0.826, 3.681], [9.81, 7.718, 9.161], [10.629, 7.56, 11.392], [0.495, 1.965, 0.283], [12.653, 0.99, 3.909], [8.718, 7.891, 12.73], [2.549, 12.85, 3.523], [10.814, 5.717, 4.674], [4.047, 1.559, 5.821], [13.916, 5.854, 13.302], [14.575, 4.572, 9.252], [4.907, 13.264, 7.406], [13.096, 7.719, 9.457], [2.424, 9.266, 5.359], [14.417, 2.325, 12.701], [0.523, 7.905, 10.49], [11.95, 5.982, 6.669], [13.585, 6.78, 3.029], [10.142, 0.325, 0.324], [6.247, 11.97, 4.42], [4.172, 1.29, 11.523], [2.6, 2.961, 10.997], [10.841, 11.043, 9.752], [12.132, 2.613, 12.868], [6.677, 5.606, 3.433], [7.877, 3.368, 8.522], [0.928, 5.803, 5.929], [1.628, 5.761, 0.787], [13.273, 11.481, 12.205], [5.722, 4.324, 8.588], [10.93, 0.27, 9.766], [9.307, 2.774, 4.775], [14.029, 3.597, 1.483], [4.292, 9.469, 6.791], [2.847, 4.812, 12.438], [0.515, 11.79, 3.946]]}}, "run_times": ["melt and quench on a learned NEP in LAMMPS, and an anneal on PET-MAD-S 1.6, 6 runs (100 atoms): 904 to 954 s each on 4 vCPUs (AMD EPYC).", "r²SCAN+rVV10 relaxation in VASP, 6 runs (100 atoms): 637 to 1,082 s each on 16 vCPUs (AMD EPYC, Intel Xeon).", "r²SCAN response to a field in VASP, 2 runs (100 atoms): 2,117 to 2,390 s each on 16 vCPUs (AMD EPYC).", "r²SCAN+rVV10 force constants in VASP, 2 runs (100 atoms): 416 to 442 s each on 16 vCPUs (Intel Xeon).", "r²SCAN+rVV10 elastic constants in VASP, 6 runs (100 atoms): 895 to 1,852 s each on 16 vCPUs (AMD EPYC, Intel Xeon).", "HSE06 levels in VASP, 4 runs (100 atoms): 162 to 1,899 s each on 16 vCPUs (AMD EPYC, Intel Xeon).", "r²SCAN optical spectrum in VASP, 4 runs (100 atoms): 315 to 759 s each on 16 vCPUs (AMD EPYC, Intel Xeon).", "r²SCAN response to a field in VASP, with no result, 2 runs: 88 to 89 s each on 16 vCPUs (Intel Xeon)."]}